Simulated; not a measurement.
{"step": "H2* → 2 H*", "covered_by": "(EtCp)*, 3 in the cell, or 1.9 a nm²", "abbreviations": {"EtCp": "ethylcyclopentadienyl, C7H9"}, "face": "NiSi(111)", "about": "Part of a network of reactions for the thermal atomic layer deposition of NiSi on itself. The slab was cut from the crystal at rev-vdW-DF2's lattice (a = 5.156, b = 3.364, c = 5.600 Å), and is 8.2 Å thick, with its lowest 57% of atoms held and Ni and Si outermost. In rev-vdW-DF2 it had the lowest surface energy, by only 1 to 3%, of 39 endings of 9 low-index faces that aren't polar, each in its smallest cell, at chemical potentials midway between those of the film's equilibria with its two neighbouring solids. In rev-vdW-DF2's tests of this slab with Cl, CO and an adatom, a finer k-mesh than the energies' moved an energy of adsorption by up to 0.01 eV (0.8%), a wider cell (where the site was the same) by 0.009 eV (0.7%), and more held layers by 0.03 eV (2.3%), where the percentages are of those energies' mean size.", "method": "Plane-wave PAW DFT in our DFT code. rev-vdW-DF2 made the structures and vibrations, from starts that learned potentials proposed, and r²SCAN+rVV10, optB88-vdW and RPBE are single points on those structures. optB88-vdW is close kin to rev-vdW-DF2, so their agreement shows little. RPBE has no dispersion, so it binds large fragments too weakly, to the slab and to each other. A star marks what is adsorbed. Energies are electronic, with no zero-point energy unless they say so. PET-MAD ran with D3 dispersion. The slab is Ni56Si64, with its lowest 68 atoms held, in a cell of 1.54 nm² by 27.5 Å, with a dipole correction. Its k-mesh is 2×2 shifted for structures and 3×3 shifted for energies, which are extrapolated from a Gaussian smearing of 0.2 eV. Each energy had a search for lower electronic states. rev-vdW-DF2's also tested for a magnet, and the other methods have spin only where it found one. In a bond or a structure the slab's atoms are marked (s) and the layer's (l), and z is from the slab's highest atom under the layer alone. Atoms count as bonded within 1.22 times the sum of their covalent radii plus 0.1 Å, and hollows of different stacking aren't told apart. Wavenumbers are with the slab held still, so by the reduced mass the stretch of a bond to one of its atoms is too low, by up to about half where that atom is much the lighter. The layer is held still too, so the stretch of a heavy atom's bond to one of its light atoms can be several times too low. The layer's copies are spectators, and whatever the equation names is added to them. Every structure has that same count, which stay whole on the slab but are arranged anew, and its energy is taken against the layer alone, as its own search arranged it, which needn't be the lowest way. What is added can squeeze the spectators into the rest of a small cell, which can cost more than on a wide face at this coverage. Only a metal atom that is added, bare or in a complex, may bond to spectators, and not if one of its ligands is their like. Any other bond to one counts as another species, and so as another step. Whether such a layer would form, or last at a process's temperature, isn't tested here. Each reactant and product is at its lowest found, in a cell of its own with the whole layer. But H2* was sought by landing the free molecule, so a lower form may lie behind a barrier. A path may pass through such a form, and the values still count from the given one.", "the_layer_alone_in_rev-vdW-DF2": {"copies_by_their_bonds": {"C to 1 Si (×3)": 3}}, "search": "The learned potential PET-MAD began 18 scans and 40 guesses with the bonds half made, tried tops in 80 further arrangements of the spectators, and refined the lowest. DFT tried 3 of its lowest paths, and a lower one may exist. Moves between sites, of the spectators too, are taken to be faster than the step.", "known_errors": ["Against 15 barriers of small molecules on Ru, Rh, Ir and NiAl, derived from measurements (three are those of functionals that match molecular beams, one of them RPBE), the mean absolute error was 0.41 eV (46% of the mean size) in rev-vdW-DF2, 0.50 (55%) in r²SCAN+rVV10, 0.35 (39%) in optB88-vdW and 0.16 (18%) in RPBE. On average rev-vdW-DF2 put the 7 from the gas 0.56 eV (77%) too low, the 5 splittings on the surface 0.29 eV (31%) too low and the 3 recombinations 0.28 eV (22%) too high. In rev-vdW-DF2, 29 differences between them of over 0.2 eV (0.87 on average) were 58% off, and 86% had the right sign. So rev-vdW-DF2 missed our pass mark (0.2 eV and 25%, with differences under 50% off and 85% right in sign). RPBE met it. Trends between faces are barely tested. No measured case had a halogen, a precursor or a large ligand, or was on Mo or a silicide.", "That check is of clean faces. Among spectators only two values were checked, water's binding among O on Ru and CO's barrier to burning among O on Rh (with 0.44 of a layer, against the measured 0.5), and the mean absolute error was 0.18 eV (20% of the mean size) in rev-vdW-DF2, 0.33 (37%) in r²SCAN+rVV10, 0.18 (21%) in optB88-vdW and 0.27 (30%) in RPBE. These are too few for a pass.", "A lower arrangement may exist. A fragment that is no step's reactant has seldom had such a start.", "Of 161 random states and tops on covered faces, a search twice as long from another seed found one lower by over 0.1 eV for 29 (18%), by 1.12 eV at most, and only a higher one for 25. It found one for 1 of the 2 that had none.", "In 14 random cases with no spin in the narrower cells, VASP's r²SCAN+rVV10 gave the saddles' heights over their two ends within 0.008 eV of this program's on average (1.0% of their mean size), and 0.04 eV at worst."], "outcome": "The top is a saddle that was converged on DFT's forces, with a negative curvature along its mode. DFT relaxations from its two sides gave the structures before and after it. Those could stop at 0.05 eV/Å, so either may be a shelf and no true minimum.", "top_above_the_reactants_eV": {"covered": {"rev-vdW-DF2": 0.29, "r²SCAN+rVV10": 0.2, "optB88-vdW": 0.34, "RPBE": 0.29, "range": "0.14 eV, 50% of their mean size (0.14 eV without RPBE)"}, "clean": {"rev-vdW-DF2": 0.18, "r²SCAN+rVV10": 0.09, "optB88-vdW": 0.25, "RPBE": 0.28}}, "top_above_the_free_molecule_eV": {"covered": {"rev-vdW-DF2": 0.19, "r²SCAN+rVV10": 0.12, "optB88-vdW": 0.22, "RPBE": 0.3, "range": "0.18 eV, 87% of their mean size (0.10 eV without RPBE)", "signs": "agree"}, "clean": {"rev-vdW-DF2": 0.12, "r²SCAN+rVV10": 0.03, "optB88-vdW": 0.17, "RPBE": 0.29}}, "top_above_the_products_eV": {"covered": {"rev-vdW-DF2": 1.39, "r²SCAN+rVV10": 1.58, "optB88-vdW": 1.46, "RPBE": 1.42, "range": "0.19 eV, 13% of their mean size (0.19 eV without RPBE)"}, "clean": {"rev-vdW-DF2": 1.33, "r²SCAN+rVV10": 1.52, "optB88-vdW": 1.39, "RPBE": 1.35}}, "reaction_energy_eV": {"covered": {"rev-vdW-DF2": -1.11, "r²SCAN+rVV10": -1.38, "optB88-vdW": -1.12, "RPBE": -1.13, "range": "0.27 eV, 23% of their mean size (0.27 eV without RPBE)", "signs": "agree"}, "clean": {"rev-vdW-DF2": -1.15, "r²SCAN+rVV10": -1.43, "optB88-vdW": -1.15, "RPBE": -1.08}}, "rise_of_the_top_from_the_clean_face_eV": {"rev-vdW-DF2": 0.08, "r²SCAN+rVV10": 0.09, "optB88-vdW": 0.06, "RPBE": 0.01, "range": "0.08 eV, of values near zero (0.03 eV without RPBE)", "signs": "too near zero to tell"}, "rates": {"about": "By transition-state theory, at kT/h over the highest in free energy of the top and the two sides, with no tunnelling, diffusion or count of equivalent paths. Where two fragments meet, a constant is per site, and is to be multiplied by both coverages. The adsorbate's atoms vibrate harmonically on a rigid slab, with imaginary modes and those under 50 cm⁻¹ raised to that, which understates the entropy of what is loosely bound. They leave out the layer's own vibrations and the entropy of its arrangements.", "°C": [200, 300, 400], "forward": {"rev-vdW-DF2_zero_point_change_to_the_top_eV": -0.02, "rev-vdW-DF2_prefactor_over_the_top_at_300_°C_per_s": "8.5e+10", "log10_rate_constant_per_s": {"rev-vdW-DF2": [8.2, 8.6, 8.8], "r²SCAN+rVV10": [9.1, 9.3, 9.5], "optB88-vdW": [7.7, 8.1, 8.4], "RPBE": [8.2, 8.6, 8.8], "range": [1.4, 1.2, 1.1], "range_without_RPBE": [1.4, 1.2, 1.1]}}, "backward": {"rev-vdW-DF2_zero_point_change_to_the_top_eV": -0.09, "rev-vdW-DF2_prefactor_over_the_top_at_300_°C_per_s": "9.4e+12", "log10_rate_constant_per_s": {"rev-vdW-DF2": [-0.9, 1.5, 3.3], "r²SCAN+rVV10": [-2.9, -0.1, 1.9], "optB88-vdW": [-1.6, 1.0, 2.8], "RPBE": [-1.2, 1.3, 3.1], "range": [2.0, 1.6, 1.4], "range_without_RPBE": [2.0, 1.6, 1.4]}}, "from_the_gas": {"about": "Of an ideal gas that is trapped at every collision, and then either leaves or takes this step, on 15 sites a nm². It assumes a free way to where the path begins, which may be a ready hole in the layer, so the real chance may be orders of magnitude lower.", "collisions_per_site_and_s_at_10_Pa": [57000.0, 52000.0, 48000.0], "log10_chance_per_collision_if_the_way_in_is_free": {"rev-vdW-DF2": [-3.8, -3.5, -3.2], "r²SCAN+rVV10": [-3.1, -2.9, -2.7], "optB88-vdW": [-4.1, -3.7, -3.4], "RPBE": [-5.0, -4.4, -4.0], "range": [1.9, 1.5, 1.3], "range_without_RPBE": [1.0, 0.8, 0.7]}}}, "in_rev-vdW-DF2": {"apart": {"H2*": "it lies clear of the slab", "H*": "H to 1 Si"}, "along_the_path": {"before": {"eV_against_the_top_on_the_structures_mesh": -0.12, "parting_H1–H2_Å": 0.76, "bonded": "no bond to the slab"}, "top": {"eV_against_the_top_on_the_structures_mesh": 0.0, "parting_H1–H2_Å": 0.91, "bonded": "H to 1 Si"}, "after": {"eV_against_the_top_on_the_structures_mesh": -0.71, "parting_H1–H2_Å": 2.54, "bonded": "H to 1 Si (×2)"}}, "at_the_top": {"bonds_to_the_slab_Å": {"H1–Si(s)": [1.86]}, "own_bonds_Å": {"H1–H2": 0.91}, "bader_charge_e": -0.24, "bader_charges_e": {"H1": -0.14, "H2": -0.1}, "work_function_eV": {"the_layer_alone": 3.83, "with_it": 3.87}, "wavenumbers_cm-1": "163i 404 621 788 1059 1862", "to_the_nearest_spectators_Å": ["H2–H(l) 2.29", "H1–H(l) 3.45", "H1–H(l) 5.38"], "structure_Å": "H1 0.00 0.00 1.33; H2 -0.74 0.50 1.21; Si(s) 0.95 -0.86 -0.01; H(l) -1.03 1.66 3.16; H(l) 2.57 2.18 2.04; H(l) -3.19 -3.95 3.12"}}, "notes": ["Some of the clean face's values are from a cell of another width.", "The two faces' tops are bound in unlike ways, so their difference includes a change of path."], "doubts": ["The barrier to getting through the layer from the gas has no estimate here, and may be what limits this step."], "run_times": ["a search for a fragment's layers with the learned potential PET-MAD (200 atoms): 2,948 s on 16 vCPUs (AMD EPYC).", "anneals by molecular dynamics, and relaxations with a learned potential, and not DFT (168 atoms): 89 s on one shared H100.", "relaxations with a learned potential, and not DFT (168 atoms): 2 s on one shared H100.", "rev-vdW-DF2 relaxation of a slab in our DFT code, 5 runs (168 atoms): 237 to 651 s each on 16 vCPUs (AMD EPYC).", "rev-vdW-DF2 single point on a slab in our DFT code, with a search for lower electronic states, 3 runs (168 to 170 atoms): 46 to 979 s each on 16 vCPUs (AMD EPYC).", "a search for a fragment's poses with the learned potential PET-MAD (122 atoms): 150 s on 16 vCPUs (AMD EPYC).", "a search for a step's saddles with the learned potential PET-MAD, 2 runs (122 to 170 atoms): 1,467 to 4,473 s each on 16 vCPUs (AMD EPYC, Intel Xeon).", "a search for a fragment's poses among spectators with the learned potential PET-MAD (170 atoms): 596 s on 16 vCPUs (Intel Xeon).", "rev-vdW-DF2 search for a saddle and its ends in our DFT code, with the learned potential PET-MAD choosing the steps (170 atoms): 2,912 s on 16 vCPUs (AMD EPYC).", "r²SCAN+rVV10 single point on a slab in our DFT code, with a search for lower electronic states, 2 runs (168 to 170 atoms): 255 to 475 s each on 16 vCPUs (AMD EPYC).", "optB88-vdW single point on a slab in our DFT code, with a search for lower electronic states, 2 runs (168 to 170 atoms): 131 to 160 s each on 16 vCPUs (AMD EPYC, Intel Xeon).", "RPBE single point on a slab in our DFT code, with a search for lower electronic states, 2 runs (168 to 170 atoms): 76 to 120 s each on 16 vCPUs (AMD EPYC).", "rev-vdW-DF2 force constants of an adsorbate by finite differences in our DFT code (170 atoms): 989 s on 16 vCPUs (Intel Xeon)."]}